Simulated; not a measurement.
{"formula": "BaIn4Ga2", "space_group": "Cmmm", "property": "plasma frequency and Fermi velocity", "method": {"name": "r²SCAN", "program": "The DFT code and BoltzTraP2 26.3.1", "known_error": "In our tests on 28 metals, its plasma frequencies missed the measured ones by 13% in the median and were mostly too high, most of all in the magnets Fe and FeSn, at 1.7 and 2.6 times the measured."}, "notes": ["BoltzTraP2 interpolated the bands from 3640 irreducible k-points. The sums over the Fermi surface are at 300 K, without spin–orbit coupling. The plasma frequency is Drude's, unscreened. All electrons are taken to have one mean free path λ, which isn't calculated. Correlations that make electrons heavier are left out."], "structure": {"cell": {"a": 4.861, "b": 15.341, "c": 4.978}, "sites": [["Ba", "2a", 0, 0, 0], ["In", "4i", 0, 0.3135, 0], ["In", "4j", 0, 0.1812, 0.5], ["Ga", "4j", 0, 0.415, 0.5]], "relaxed_in": "r²SCAN", "starting_structure": "a calculated one from the Alexandria database"}, "values": {"plasma_frequency_eV": 5.32, "rms_fermi_velocity_1e5_m_per_s": 8.42, "resistivity_times_mean_free_path_1e-16_ohm_m2": 15.9, "lowest_plasma_frequency_eV": 4.91, "highest_plasma_frequency_eV": 5.74, "resistivity_times_mean_free_path_along_best_axis_1e-16_ohm_m2": 14.4, "resistivity_times_mean_free_path_along_worst_axis_1e-16_ohm_m2": 18.5}, "ground_state": {"method": "r²SCAN", "program": "dft", "energy_above_hull_meV_per_atom": 71, "magnetic_order": "none"}, "notes_on_the_results": {"notes": ["The plasma frequency is 5.74 eV along a, 5.29 along c and 4.91 along b, with a root mean square of 5.32. On their own k-mesh, these sums have 0.41 states per eV and atom at the Fermi level.", "The resistivity times λ is 14.4 × 10⁻¹⁶ Ω m² along a, 15.5 along c and 18.5 along b, with a harmonic mean of 15.9."]}, "run_times": {"this_property": ["r²SCAN single point with band energies (7 atoms, 240 k-points, bands at 84 k-points): 11 s on 4 vCPUs (AMD EPYC).", "r²SCAN single point with band energies, 9 runs (7 atoms, 240 k-points): from 6 s (bands at 216 k-points) to 36 s (bands at 1,820 k-points) on 16 vCPUs, summing to 2.4 min.", "BoltzTraP2, band interpolation and Boltzmann transport, 4 runs (7 atoms): from 8 s (4 bands, 84 irreducible k-points) to 17 s (5 bands, 1,330 irreducible k-points) on 4 vCPUs (Intel Xeon), summing to 45 s.", "BoltzTraP2, band interpolation and Boltzmann transport (7 atoms, 5 bands, 3,640 irreducible k-points): 50 s on 32 vCPUs (Intel Xeon).", "Together these used 68 vCPU-minutes."]}}